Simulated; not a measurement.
{"formula": "RuRh5", "space_group": "Cmmm", "property": "optical response and colour of a metal", "method": {"name": "r²SCAN", "program": "dft", "known_error": "In our tests on 21 metals, its reflectance near 633 nm missed the measured one by 4 percentage points in the median, but by 19 to 28 in copper, TiN and AuAl₂, and in an earlier test by 38 in VN."}, "notes": ["The spectrum is that of independent particles, without local fields or spin–orbit coupling. The free electrons' damping isn't calculated, but taken as 0.1 eV. The transitions between bands are smeared by 0.1 eV, and their lifetimes, which would smooth peaks and dips, are left out.", "A reflectance is a flat surface's at normal incidence, and the colour is that of its mirror reflection in daylight. They and ε are means over polarisations. The film is free-standing and has that mean ε, and the sunlight is AM1.5G. The sphere is far smaller than the wavelength, and a value for a range is a mean over photon energy. The dip is the lowest clear local minimum from 390 to 750 nm, and its place is only rough.", "The lowest plasmon is taken as the first energy at which ε₁ rises through zero with an ε₂ under 2, or under 5 if that zero is sharp. The strongest peak of energy loss can lie far higher. Over 8 eV ε₁ often grazes zero, so the plasmon can be many eV wide, and another zero could have counted. Its energy hasn't been tested against measurement."], "structure": {"cell": {"a": 3.793, "b": 11.396, "c": 3.797}, "sites": [["Ru", "2a", 0, 0, 0], ["Rh", "2c", 0.5, 0, 0.5], ["Rh", "4i", 0, 0.3371, 0], ["Rh", "4j", 0, 0.1661, 0.5]], "relaxed_in": "r²SCAN", "starting_structure": "a calculated one from the Alexandria database"}, "values": {"unscreened_plasma_energy_of_free_electrons_eV": 7.83, "least_unscreened_plasma_energy_over_polarisations_eV": 6.71, "polarisation_of_plasmon_and_onset": "along c", "lowest_plasmon_eV": 9.29, "interband_onset_eV": null, "reflectance_percent": {"450 nm": 77, "550 nm": 82, "633 nm": 82, "650 nm": 82}, "permittivity_at_633_nm": {"ε1": -39, "ε2": 38}, "dip_in_reflectance": {"wavelength_nm": 400, "reflectance_percent": 75}, "interband_ε2": {"0.5 eV": 241, "0.75 eV": 108, "1 eV": 71, "1.25 eV": 60, "1.5 eV": 52, "2 eV": 35, "3 eV": 18, "5 eV": 3.9}, "plasmonic_quality_−ε1/ε2_at_633_nm": 1.0, "colour_CIELAB": {"L*": 92, "a*": -1, "b*": 3, "C*": 3}, "sunlight_absorbed_by_an_opaque_piece_percent": 17, "daylight_through_a_10_nm_film_percent": 9, "width_of_hyperbolic_range_eV": 0.0, "absorption_of_a_small_sphere_in_water_um2_per_um3": {"400 to 700 nm": 5.9, "700 to 1350 nm": 1.4}, "mean_interband_ε2_from_800_to_2500_nm": 91}, "ground_state": {"method": "r²SCAN", "program": "dft", "energy_above_hull_meV_per_atom": 13, "magnetic_order": "none"}, "notes_on_the_results": {"notes": ["The free electrons' plasma energy is 7.83 eV (8.0 along a, 6.7 along b and 8.6 along c). The plasmon is given for light polarised along c, where the crystal conducts best. With the transitions between bands, the lowest plasmon lies at 9.29 eV, where that polarisation's ε₁ rises through zero and ε₂, with the free electrons' part, is 1.1.", "For light polarised along c, the ε₂ of the transitions between bands is already over 1 at 0.3 eV, the lowest energy that is looked at, so no onset is given. A clear window, in which it stays under 1 just above the plasmon, is looked for only where the plasmon lies under 5 eV.", "The absorption of a small sphere of it in water has no strong, clear peak between 0.5 and 5 eV, but rises to 70 μm² per μm³ by 5 eV. The sphere's plasmon needs ε₁ near −3.5 and a small ε₂."]}, "run_times": {"this_property": ["r²SCAN single point with independent-particle optics (6 atoms, 756 k-points, 378-point k-mesh for the optics, 111 bands, k·p interpolation between the k-points): 1.9 min on 4 vCPUs (AMD EPYC)."]}}